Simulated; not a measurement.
{"formula": "NbVO4", "space_group": "C2/m", "property": "refractive index and optical absorption", "method": {"name": "r²SCAN+U by independent particles, moved to HSE06's gap, without excitons, local fields, phonons or spin–orbit coupling", "program": "dft", "known_error": "We have no test on magnets, and in our tests on 54 other crystals with direct gaps over 1.2 eV, it missed the refractive index measured below the gap by 3% on average."}, "notes": ["In a magnet one shift for all transitions is crude, and those within an ion's own shell, which colour many such crystals, are missing. Its magnetic order, with its orbitals, has less symmetry than the given structure, and so adds to any difference between polarisations. Domains, or warmth, would average that part out.", "The onsets share the error of HSE06's gap. In our tests on seven magnetic oxides of Ti or V, HSE06's gap was 0.9 to 2.2 eV wider than the measured one.", "The remaining notes are on the crystal's structure and ground state.", "In our tests on oxides, the gap in r²SCAN with a U missed measured ones by 0.5 eV on average, and was about as often too wide as too narrow.", "r²SCAN+U can choose the wrong magnetic order, or give one to a crystal that really has none."], "structure": {"cell": {"a": 12.576, "b": 3.825, "c": 6.707, "beta": 107.75}, "sites": [["Nb", "4i", 0.1028, 0, 0.229], ["V", "4i", 0.1998, 0, 0.812], ["O", "4i", 0.0537, 0, 0.8631], ["O", "4i", 0.1398, 0, 0.5104], ["O", "4i", 0.2559, 0, 0.1423], ["O", "4i", 0.3646, 0, 0.7974]], "relaxed_in": "r²SCAN+U (U = 1 eV on V)", "starting_structure": "a calculated one from the Alexandria database"}, "values": {"refractive_index_at_long_wavelengths": 2.14, "electronic_permittivity": 4.59, "refractive_index_at_589_nm": 2.23, "refractive_index_at_589_nm_by_polarisation": {"at 19° from a": 2.18, "at 19° from b": 2.19, "nearly perpendicular to the ab plane": 2.31}, "birefringence_at_long_wavelengths": 0.113, "birefringence_at_589_nm": 0.136, "abbe_number": 15, "onset_of_direct_absorption_at_1_per_μm_eV": 2.91, "onset_above_band_gap_eV": 0.04, "onset_of_direct_absorption_at_10_per_μm_eV": 3.87, "direct_absorption_at_589_nm_per_μm": 0, "efficiency_of_an_ideal_solar_cell_0.5_μm_thick_by_direct_absorption_percent": 5.4}, "ground_state": {"method": "r²SCAN+U", "program": "dft", "energy_above_hull_meV_per_atom": 0, "magnetic_order": "antiferromagnetic"}, "notes_on_the_results": {"notes": ["Every transition is moved up by 1.37 eV, which makes the least direct gap 2.89 eV, as in HSE06. That is also its band gap, to within 0.02 eV.", "The transition across r²SCAN+U's least direct gap is weak: its Kane energy 2|p|²/m is 0.01 eV, as a mean over polarisations. No transition at that point up to 3.0 eV higher has a mean Kane energy of 1 eV.", "Some polarisation reaches 1 per μm at 2.89 eV, and at 3.03 eV all of them do, a spread of 0.14 eV. The first polarisation lies at 26° from c and the last at 44° from a, 89° apart.", "Up to 10 eV, the mean ε₂, smoothed, has peaks of 1.1 at 3.2 eV, 1.7 at 4.7 eV and 6.6 at 7.0 eV.", "Sunlight (AM1.5G) offers 2.6 mA/cm² above the band gap of 2.88 eV, of which a film 500 nm thick on a mirror, with no reflection at its front, absorbs 2.3. With only the radiative loss of a perfect absorber with that gap, a film's efficiency would be 5.4%."]}, "run_times": {"this_property": ["HSE06 single point with band energies (24 atoms, 24 k-points, bands at 6 k-points, spin-polarised): 80 s on 16 vCPUs (AMD EPYC).", "r²SCAN+U single point with independent-particle optics, 2 runs (24 atoms, 144 k-points, spin-polarised): 80 s (1 k-point for the optics, 74 empty bands) and 38 min (108 empty bands) on 16 vCPUs (AMD EPYC).", "Together these used 11 vCPU-hours."]}}